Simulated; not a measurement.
{"formula": "LaYAuSi3", "space_group": "Fmmm", "property": "orbital make-up of the electronic states", "method": {"name": "r²SCAN, with Löwdin's projections of the states", "program": "our DFT code", "known_error": "In our tests on 61 crystals, our DFT code and VASP agreed within 0.05 eV on a centre and 1 point on a share nine times in ten, but another choice of orbitals often changes a share by 10 to 60% of itself, and typically moves a centre by 0.1 eV, or by 0.3 for an early metal's d and 0.7 for a metal's p."}, "notes": ["Our DFT code projects the states on free atoms' orbitals, made orthogonal by Löwdin's method, and our own script averages over energy, so counts and shares are approximate.", "A shell's centre is the mean energy of the middle 80% of its filled states, over all its element's atoms, and its marks are the means around their 10% and 90% points. Its count includes its share of the bonds, so a formally empty shell has one too.", "Energies are from the Fermi level, and states are counted down to −12 eV, or −17 for La 5d, Y 4d and Si 3p. A shell may have gaps between its marks, so its centre is a mean and needn't be a level. Weight in a distant band can pull a mark far out, and the centre too.", "Densities of states are of both spins, and are converged to about 5%, except beside narrow peaks and in dips. Those at the Fermi level are averaged over about 0.1 eV, so beside a steep edge they take in its tail.", "The rest of the states lies in shells that aren't named, such as most elements' outer s, or in no orbital, as between the atoms. Most metals' empty p shells aren't projected on, so their neighbours' counts and shares take in part of that weight.", "The d shells of La and Y are wide enough to take in part of the neighbours' states, so their weight in the filled states and at the Fermi level can be too high.", "The f shell of La is empty in the free atom, so its count is mixed in from other states, and its weight in the filled states and at the Fermi level depends much on the projection.", "These states are calculated without spin–orbit coupling, which would split Au 5d."], "values": {"filled_shells": {"La 5d": {"electrons_per_atom": 2.4, "centre_eV": -2.69, "lower_mark_eV": -8.3, "upper_mark_eV": -0.4}, "La 4f": {"electrons_per_atom": 0.2, "centre_eV": -2.27, "lower_mark_eV": -6.5, "upper_mark_eV": -0.3}, "Y 4d": {"electrons_per_atom": 2.1, "centre_eV": -2.47, "lower_mark_eV": -7.6, "upper_mark_eV": -0.3}, "Au 5d": {"electrons_per_atom": 9.5, "centre_eV": -6.1, "lower_mark_eV": -7.4, "upper_mark_eV": -4.5}, "Si 3p": {"electrons_per_atom": 3.0, "centre_eV": -3.78, "lower_mark_eV": -7.8, "upper_mark_eV": -1.5}}, "states_at_the_fermi_level_per_eV_per_atom": 0.31, "mean_states_per_eV_per_atom_in_ranges_from_the_fermi_level": {"−1.5 to 0 eV": 0.33, "−0.3 to 0 eV": 0.25, "0 to 0.3 eV": 0.37, "0 to 1.5 eV": 0.49}, "shares_at_the_fermi_level_percent": {"Y 4d": 39, "La 5d": 27, "Si 3p": 14, "La 4f": 4, "Au 5d": 3, "the rest": 12}, "states_at_the_fermi_level_per_eV_per_atom_of_its_element": {"La 5d": 0.51, "La 4f": 0.068, "Y 4d": 0.72, "Au 5d": 0.059, "Si 3p": 0.089}}, "structure": {"cell": {"a": 8.207, "b": 8.654, "c": 14.314}, "sites": [["La", "8h", 0, 0.2445, 0], ["Y", "8f", 0.25, 0.25, 0.25], ["Au", "8i", 0, 0, 0.33], ["Si", "8i", 0, 0, 0.1642], ["Si", "16n", 0.2477, 0, 0.0831]], "relaxed_in": "r²SCAN", "starting_structure": "a calculated one from the Open Quantum Materials Database"}, "ground_state": {"method": "r²SCAN", "program": "our DFT code", "energy_above_hull_meV_per_atom": 8, "magnetic_order": "none"}, "notes_on_the_results": {"notes": ["Within 1.5 eV of the Fermi level the density of states, per eV and atom and averaged over about 0.1 eV, is highest (0.76) at +1.00 eV. Within 1.5 eV of the Fermi level it is lowest (0.14) at +0.50 eV."]}, "run_times": {"this_property": ["Our DFT code, r²SCAN single point with density of states (12 atoms, 7×7×7 k-mesh, 12×12×12 k-mesh for the density of states): 42 s on 16 vCPUs (AMD EPYC)."]}}